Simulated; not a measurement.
{"formula": "ThB2O5", "space_group": "C2/c", "property": "Seebeck coefficient against doping and temperature", "of": {"carriers": "holes"}, "method": {"name": "Boltzmann equation at a constant relaxation time, on r²SCAN's bands with spin–orbit coupling", "program": "The DFT code and BoltzTraP2 26.3.1", "known_error": "In our only tests with gaps over 1 eV in r²SCAN, on three oxides and TiCoSb, whose gaps reach 2.2 eV, it fell short of all 14 measured coefficients, typically by a third. Our checks add no k-points between the lines that a note describes, so a value can occasionally be off by several times what they show, above all where many bands cross near an edge, as in a supercell."}, "notes": ["Each mass is that of one parabolic band with as many holes and the same conductivity or Seebeck coefficient.", "While one sign of carrier conducts, the coefficient depends on how the relaxation time changes with energy, and not on its length. The second set of values has scattering in proportion to the density of states, which in doped crystals missed measurements by more, nearly always falling short, and sometimes had the wrong sign.", "Doping only moves the Fermi level in the static crystal's bands, which is crude at 10²¹ per cm³. Phonon drag and polarons are left out, and whether the crystal can be so doped or so heated isn't calculated.", "The remaining notes are on the crystal's structure and ground state.", "The gap in r²SCAN is typically 20 to 30% too narrow, by our tests."], "caution": "Some of these results are doubtful; see the notes after them.", "values": {"net_doping_per_cm3": [1e+18, 1e+19, 1e+20, 1e+21], "seebeck_coefficient_microvolt_per_K": {"300 K": [691, 493, 300, 134], "600 K": [776, 578, 380, 186], "900 K": [805, 607, 408, 209]}, "seebeck_coefficient_with_scattering_by_density_of_states_microvolt_per_K": {"300 K": [619, 421, 232, 102], "600 K": [750, 552, 357, 186], "900 K": [802, 604, 407, 216]}, "seebeck_coefficient_by_axis_microvolt_per_K": {"best conducting": {"300 K": [694, 496, 301, 124], "600 K": [766, 568, 370, 174], "900 K": [793, 594, 396, 196]}, "second": {"300 K": [686, 488, 297, 154], "600 K": [793, 595, 398, 206], "900 K": [823, 625, 426, 227]}, "third": {"300 K": [703, 505, 311, 125], "600 K": [770, 571, 373, 176], "900 K": [800, 602, 403, 205]}}, "conductivity_over_relaxation_time_1e18_per_ohm_m_s": {"300 K": [0.017, 0.17, 1.7, 15], "600 K": [0.015, 0.15, 1.5, 15], "900 K": [0.014, 0.14, 1.4, 14]}, "conductivity_over_relaxation_time_by_axis_1e18_per_ohm_m_s": {"best conducting": {"300 K": [0.033, 0.33, 3.3, 30], "600 K": [0.028, 0.28, 2.8, 26], "900 K": [0.025, 0.25, 2.4, 23]}, "second": {"300 K": [0.018, 0.18, 1.7, 15], "600 K": [0.017, 0.17, 1.7, 17], "900 K": [0.017, 0.17, 1.7, 17]}, "third": {"300 K": [0.0011, 0.011, 0.11, 1.1], "600 K": [0.00096, 0.0096, 0.096, 0.91], "900 K": [0.00087, 0.0086, 0.086, 0.82]}}, "fermi_level_below_the_valence_band_top_eV": {"300 K": [-0.14, -0.08, -0.01, 0.07], "600 K": [-0.34, -0.22, -0.1, 0.04], "900 K": [-0.56, -0.38, -0.2, 0.0]}, "conductivity_mass_in_electron_masses": {"300 K": [1.6, 1.6, 1.7, 1.8], "600 K": [1.9, 1.9, 1.9, 1.9], "900 K": [2.0, 2.0, 2.0, 2.1]}, "seebeck_mass_in_electron_masses": {"300 K": [4.6, 4.6, 4.7, 5.2], "600 K": [4.5, 4.5, 4.4, 4.3], "900 K": [3.7, 3.7, 3.7, 3.5]}, "highest_power_factor_over_relaxation_time_1e10_W_per_m_K2_s": {"300 K": 28, "600 K": 50, "900 K": 59}, "doping_at_that_power_factor_per_cm3": {"300 K": 1e+21, "600 K": 1e+21, "900 K": 1e+21}, "seebeck_coefficient_at_that_power_factor_microvolt_per_K": {"300 K": 134, "600 K": 186, "900 K": 209}, "gap_of_these_bands_eV": 5.42}, "structure": {"cell": {"a": 11.586, "b": 6.956, "c": 10.301, "beta": 101.52}, "sites": [["Th", "8f", 0.1818, 0.2009, 0.3066], ["B", "8f", 0.0254, 0.2542, 0.5], ["B", "8f", 0.1341, 0.3031, 0.8581], ["O", "8f", 0.024, 0.1949, 0.1253], ["O", "8f", 0.0361, 0.325, 0.9108], ["O", "8f", 0.1459, 0.2529, 0.5309], ["O", "8f", 0.1827, 0.4615, 0.8108], ["O", "8f", 0.1858, 0.1316, 0.8405]], "relaxed_in": "r²SCAN", "starting_structure": "a calculated one from the Materials Project"}, "ground_state": {"method": "r²SCAN", "program": "dft", "energy_above_hull_meV_per_atom": 8, "magnetic_order": "none"}, "notes_on_the_results": {"notes": ["The bands have a gap of 5.42 eV, against a gap of 5.50 eV without spin–orbit coupling. r²SCAN puts empty f bands too low and filled ones too high, so these results would be unreliable if the narrow f bands of Th lay near a band edge, which this calculation doesn't tell.", "Within 0.3 eV of their top, the valence bands have maxima at Γ (one valley), at the zone-boundary point k = (1, 0, 0) (one valley, 0.08 eV lower) and at the zone-boundary point k = (1, 0, 0) (one valley, 0.14 eV lower). Here k is in the reciprocal axes of the conventional cell. Valleys with a barrier of under 15 meV between them count as one. Where two bands cross, the interpolation can make the crossing look like a valley.", "The sums count the calculated bands' states within 1.2 eV of the band edges, with BoltzTraP2's limit on the Fermi function's argument (fd._FD_XMAX) set to 60. For the second set, our script finds the mean squared velocity at each energy in bins of 0.005 meV, on up to eight randomly shifted k-meshes.", "BoltzTraP2 interpolated the bands from 476 k-points that symmetry leaves distinct, and misses further points near the edges by about 1 meV. The crystal's lattice planes lie up to 10.1 Å apart, so each k-point near a band edge was put on a line of 12 across the zone, at right angles to those planes. As a check, the sums were repeated with lines of half as many, and with a Fourier series that is smoother from one line to the next, each time with other random shifts. That changes the given tables of Seebeck coefficients and conductivities by 4% or less, with a coefficient's size taken as at least 86 μV/K and at most 500.", "The values without an axis are for grains of all orientations side by side. In so low a symmetry the axes are the conductivity's principal ones, which are found anew at each doping and temperature. It can conduct under 5% as well along the third as it does at best, so the coefficient there is of little use.", "The highest power factor is sought among the dopings of 10¹⁷ to 10²¹ per cm³ that give the coefficient the carriers' own sign, and leave the Fermi level within 0.5 eV of the gap. At 300, 600 and 900 K it is still rising at one of those limits."]}, "run_times": {"this_property": ["r²SCAN+SOC single point with band energies, 3 runs (32 atoms, 30 k-points): from 25 s (bands at 34 k-points) to 97 s (bands at 89 k-points) on 16 vCPUs, summing to 2.7 min.", "r²SCAN+SOC single point with band energies, 2 runs (32 atoms, 30 k-points, bands at 151 k-points): 2.0 to 2.9 min each on 16 vCPUs (Intel Xeon).", "BoltzTraP2, band interpolation and Boltzmann transport, 3 runs (32 atoms, 40 bands): from 35 s (242 irreducible k-points) to 46 s (476 irreducible k-points) on 4 vCPUs (AMD EPYC), summing to 1.9 min.", "BoltzTraP2, band interpolation and search for valleys (32 atoms, 40 bands, 180 irreducible k-points): 2 s on 4 vCPUs (AMD EPYC).", "Together these used 2.2 vCPU-hours."]}}